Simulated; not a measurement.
{"formula": "Na3Ca2PdO6", "space_group": "C2/m", "property": "band gap", "method": {"name": "HSE06, without phonons or spin–orbit coupling", "program": "dft", "known_error": "In our one test on a magnet of a 4d or 5d metal HSE06's gap was about 2 eV wider than the measured one, and in 44 magnetic insulators of 3d metals it missed by 0.7 eV on average."}, "notes": ["The least direct gap is taken within one spin.", "Coordinates of k are in the reciprocal axes of the conventional cell.", "The remaining notes are on the crystal's structure and ground state.", "Without a U, r²SCAN can turn an insulating oxide or halide with moments into a metal.", "r²SCAN can give a metal moments that are too large, or that the real one lacks, and can choose the wrong order."], "caution": "Some of these results are doubtful; see the notes after them.", "structure": {"cell": {"a": 5.659, "b": 9.826, "c": 5.729, "beta": 109.32}, "sites": [["Na", "2a", 0, 0, 0], ["Na", "4g", 0, 0.3402, 0], ["Ca", "4h", 0, 0.1678, 0.5], ["Pd", "2d", 0, 0.5, 0.5], ["O", "4i", 0.2763, 0, 0.7097], ["O", "8j", 0.2195, 0.3528, 0.718]], "relaxed_in": "r²SCAN", "starting_structure": "a calculated one from the Alexandria database"}, "values": {"band_gap_eV": 0.47, "gap_type": "indirect", "valence_top_at": "zone-boundary point k = (0, 1, 0)", "conduction_bottom_at": "Γ", "least_direct_gap_eV": 0.53, "least_direct_gap_at": "zone-boundary point k = (0, 1, 0)", "sizes_of_the_largest_moments_within_atomic_spheres_μB": {"Pd": 0.4, "O": 0.17}}, "ground_state": {"method": "r²SCAN", "program": "dft", "energy_above_hull_meV_per_atom": 48, "band_gap_eV": 0.0, "magnetic_order": "ferromagnetic"}, "notes_on_the_results": {"notes": ["Both edges belong to the minority spin.", "HSE06 can hold up moments and open a false gap in a compound of a 4d or 5d metal that is really a metal, as many ruthenates and molybdates are.", "The remaining notes are on the crystal's structure and ground state.", "The ground state's Fermi level lies about 0.3 eV below a gap of about 1.8 eV, with 1 hole between them for every 12 atoms."]}, "run_times": {"this_property": ["HSE06 single point with band energies, 2 runs (12 atoms, 5×5×5 k-mesh, spin-polarised): 2.1 min (bands at 17 k-points) and 2.4 min (bands at 5 k-points) on 16 vCPUs (Intel Xeon).", "PBEsol+U single point (12 atoms, 3×3×3 k-mesh, spin-polarised): 9 s on 4 vCPUs (Intel Xeon).", "HSE06 single point (12 atoms, 5×5×5 k-mesh, spin-polarised): 1.8 min on 16 vCPUs (Intel Xeon).", "Together these used 1.7 vCPU-hours."]}}